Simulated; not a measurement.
{"material": "monolayer PtSe₂ on Ti(0001)", "family": "contacts to monolayer semiconductors", "design": {"channel": "PtSe2", "contact": "Ti", "face": null}, "system": "monolayer PtSe₂ on Ti(0001)", "channel": "PtSe₂", "contact": "Ti", "contact_structure": "hcp", "contact_face": "(0001)", "method": "One unstrained sheet on a slab of the contact, relaxed in r²SCAN+rVV10 by our DFT code, with 0.1 eV of Gaussian smearing, from a structure that the learned potential PET-MAD had chosen and relaxed. The free sheet's HSE06 band edges, with spin–orbit shifts from r²SCAN in VASP, are placed by the electrostatic potential at the sheet's innermost atoms. The values are the cells' weighted mean.", "check_against_measurements": {"summary": "Against published spectra of 18 monolayers on clean conductors (such as those of Bruix et al.), hole barriers were 0.20 eV off (root mean square, and 0.64 at worst), and the change from one channel to another 0.13 eV off, while three monolayer transistors' electron barriers (Xing et al. and Liu et al.) were 0.16 to 0.63 eV under the calculated ones. The change from one contact to another is much less sure: in those spectra it was 0.23 eV off, no better than predicting no change (0.20), and in devices, mostly of thicker flakes that were calculated as one sheet, it was 0.34 eV off against 0.42, a gain that rests on one laboratory's series, with only 5 of 14 large calculated changes measured at half their size or more. One more measured contact gave no result, as its relaxation didn't settle. A later comparison, with one spectrum each of MoSSe, WSSe, PtTe₂, phosphorene, arsenene and PbI₂ (such as that of Sakano et al.), was worse: their hole barriers were 0.38 eV off (0.73 for phosphorene), and a change of channel 0.41 eV, against 0.73 for predicting none. Beyond those, only the dichalcogenides of Mo and W, PtSe₂, InSe and GaSe were compared. The other properties, the metallic compounds and most of the other contacts weren't.", "properties": {"electron barrier": {"bar": "missed, with an error of 0.23 eV in a change of contact in spectra, against 0.20 for predicting no change, though it met the bar in devices and, over all the spectra, for a change of channel", "least_change_taken_as_resolved": "0.45 eV"}, "hole barrier": {"bar": "missed, with an error of 0.23 eV in a change of contact in spectra, against 0.20 for predicting no change, though it met the bar in devices and, over all the spectra, for a change of channel", "least_change_taken_as_resolved": "0.45 eV"}}, "failed": {"a barrier's change between two contacts, against spectra": "an error in a change of 0.23 eV, against a bar of 0.40 and 0.20 for predicting no change, though it beat that against devices"}}, "limits": "This is an ideal, clean and static contact to an undoped sheet, unlike a metal that is evaporated straight onto one. The free sheet's edges are moved rigidly, which leaves out the contact's screening of the gap and the mixing of their states. Barriers read from transistors can be far lower. Only pure Fe, Co and Ni have spin, and no charge density wave is looked for, though a contact's free top layer can relax into one. The sheet can shift one thin slab's work function by up to about 0.3 eV.", "caution": "Some of these results are doubtful; see the notes after them.", "definitions": "The electron barrier is the sheet's conduction edge less the Fermi level, and the hole barrier the Fermi level less its valence edge. The spacing is between the two facing planes of atoms. The work of separation parts the two without letting either relax.", "free_sheet": {"structure": "1T", "lattice_A": [3.684, 3.684], "ionisation_energy_eV": 5.874, "electron_affinity_eV": 4.133}, "values": {"electron_barrier_eV": 1.733, "hole_barrier_eV": 0.008, "work_function_of_slab_underside_eV": 4.628, "vacuum_level_change_on_adding_sheet_eV": 0.637, "rigid_work_of_separation_J_per_m2": 4.626, "spacing_between_outer_planes_A": 1.954}, "cells": [{"contact_thickness": "4 planes", "contact_strains": [0.0001, 0.0001], "area_A2": 141.08, "weight": 0.5, "values": {"electron_barrier_eV": 1.806, "hole_barrier_eV": -0.065, "work_function_of_slab_underside_eV": 4.622, "vacuum_level_change_on_adding_sheet_eV": 0.669, "rigid_work_of_separation_J_per_m2": 4.809, "spacing_between_outer_planes_A": 1.94}, "largest_force_eV_per_A": 0.009, "structure_from_learned_potential": {"cell_A": [[0.0, 12.763, 0.0], [-11.053, -6.382, 0.0], [0.0, 0.0, 26.118]], "symbols": ["Pt", "Se", "Se", "Pt", "Se", "Se", "Pt", "Se", "Se", "Pt", "Se", "Se", "Pt", "Se", "Se", "Pt", "Se", "Se", "Pt", "Se", "Se", "Pt", "Se", "Se", "Pt", "Se", "Se", "Pt", "Se", "Se", "Pt", "Se", "Se", "Pt", "Se", "Se", "Ti", "Ti", "Ti", "Ti", "Ti", "Ti", "Ti", "Ti", "Ti", "Ti", "Ti", "Ti", "Ti", "Ti", "Ti", "Ti", "Ti", "Ti", "Ti", "Ti", "Ti", "Ti", "Ti", "Ti", "Ti", "Ti", "Ti", "Ti", "Ti", "Ti", "Ti", "Ti", "Ti", "Ti", "Ti", "Ti", "Ti", "Ti", "Ti", "Ti", "Ti", "Ti", "Ti", "Ti", "Ti", "Ti", "Ti", "Ti", "Ti", "Ti", "Ti", "Ti", "Ti", "Ti", "Ti", "Ti", "Ti", "Ti", "Ti", "Ti", "Ti", "Ti", "Ti", "Ti", "Ti", "Ti", "Ti", "Ti", "Ti", "Ti", "Ti", "Ti", "Ti", "Ti", "Ti", "Ti"], "positions_A": [[-15.345, 3.953, 17.301], [-15.387, 6.236, 18.33], [-13.548, 4.902, 15.784], [-11.769, 4.714, 18.125], [-10.916, 6.692, 19.118], [-10.137, 5.507, 15.726], [-13.158, 7.04, 18.534], [-13.178, 9.445, 18.93], [-11.117, 8.785, 15.784], [-14.94, 10.387, 17.563], [-15.053, 12.481, 18.851], [-13.133, 11.775, 15.772], [-9.421, 7.58, 17.426], [-9.501, 9.732, 18.79], [-7.572, 8.014, 15.712], [-11.398, 10.67, 17.464], [-11.512, 12.8, 18.774], [-9.807, 12.067, 15.798], [-13.354, 13.732, 17.412], [-13.466, 15.892, 18.719], [-11.781, 14.922, 15.788], [-5.88, 7.152, 17.454], [-5.9, 9.248, 18.856], [-4.11, 8.143, 15.85], [-7.521, 10.98, 18.458], [-8.064, 13.28, 18.843], [-6.398, 11.172, 15.87], [-9.878, 14.096, 17.335], [-9.8, 16.141, 18.743], [-8.449, 15.39, 15.645], [-5.266, 13.409, 15.886], [-6.227, 14.813, 18.047], [-3.462, 15.067, 15.787], [-7.626, 16.835, 17.776], [-7.756, 19.013, 18.735], [-5.651, 17.755, 16.035], [-9.685, -3.716, 13.811], [-6.877, -3.296, 13.839], [-8.518, -1.114, 13.796], [-10.335, 1.247, 13.952], [-5.731, -0.648, 13.668], [-7.419, 1.505, 13.81], [-9.375, 4.031, 13.85], [-3.034, -0.078, 13.918], [-4.788, 2.091, 13.697], [-6.599, 4.252, 13.863], [-8.313, 6.6, 13.84], [-0.102, 0.192, 13.825], [-1.766, 2.398, 13.873], [-3.661, 4.638, 14.046], [-5.372, 6.976, 14.008], [-0.469, 4.982, 13.924], [-2.295, 7.364, 13.996], [-3.99, 9.851, 13.992], [-1.156, 10.164, 13.932], [-10.084, -2.015, 11.594], [-7.175, -1.679, 11.594], [-8.92, 0.672, 11.594], [-10.666, 3.023, 11.594], [-6.012, 1.008, 11.594], [-7.757, 3.359, 11.594], [-9.502, 5.71, 11.594], [-3.103, 1.344, 11.594], [-4.848, 3.695, 11.594], [-6.593, 6.046, 11.594], [-8.338, -4.366, 11.594], [-0.194, 1.679, 11.594], [-1.939, 4.03, 11.594], [-3.684, 6.382, 11.594], [-5.43, 8.733, 11.594], [-0.776, 6.718, 11.594], [-2.521, 9.069, 11.594], [-4.266, -1.344, 11.594], [-1.357, 11.756, 11.594], [-9.89, -3.695, 9.179], [-6.981, -3.359, 9.179], [-8.726, -1.008, 9.179], [-10.472, 1.344, 9.179], [-5.818, -0.672, 9.179], [-7.563, 1.679, 9.179], [-9.308, 4.03, 9.179], [-2.909, -0.336, 9.179], [-4.654, 2.015, 9.179], [-6.399, 4.366, 9.179], [-8.145, 6.718, 9.179], [0.0, 0.0, 9.179], [-1.745, 2.351, 9.179], [-3.49, 4.702, 9.179], [-5.236, 7.053, 9.179], [-0.582, 5.038, 9.179], [-2.327, 7.389, 9.179], [-4.072, 9.74, 9.179], [-1.164, 10.076, 9.179], [-10.084, -2.015, 7.0], [-7.175, -1.679, 7.0], [-8.92, 0.672, 7.0], [-10.666, 3.023, 7.0], [-6.012, 1.008, 7.0], [-7.757, 3.359, 7.0], [-9.502, 5.71, 7.0], [-3.103, 1.344, 7.0], [-4.848, 3.695, 7.0], [-6.593, 6.046, 7.0], [-8.338, -4.366, 7.0], [-0.194, 1.679, 7.0], [-1.939, 4.03, 7.0], [-3.684, 6.382, 7.0], [-5.43, 8.733, 7.0], [-0.776, 6.718, 7.0], [-2.521, 9.069, 7.0], [-4.266, -1.344, 7.0], [-1.357, 11.756, 7.0]]}, "structure_after_dft": {"cell_A": [[0.0, 12.763, 0.0], [-11.053, -6.382, 0.0], [0.0, 0.0, 26.118]], "symbols": ["Pt", "Se", "Se", "Pt", "Se", "Se", "Pt", "Se", "Se", "Pt", "Se", "Se", "Pt", "Se", "Se", "Pt", "Se", "Se", "Pt", "Se", "Se", "Pt", "Se", "Se", "Pt", "Se", "Se", "Pt", "Se", "Se", "Pt", "Se", "Se", "Pt", "Se", "Se", "Ti", "Ti", "Ti", "Ti", "Ti", "Ti", "Ti", "Ti", "Ti", "Ti", "Ti", "Ti", "Ti", "Ti", "Ti", "Ti", "Ti", "Ti", "Ti", "Ti", "Ti", "Ti", "Ti", "Ti", "Ti", "Ti", "Ti", "Ti", "Ti", "Ti", "Ti", "Ti", "Ti", "Ti", "Ti", "Ti", "Ti", "Ti", "Ti", "Ti", "Ti", "Ti", "Ti", "Ti", "Ti", "Ti", "Ti", "Ti", "Ti", "Ti", "Ti", "Ti", "Ti", "Ti", "Ti", "Ti", "Ti", "Ti", "Ti", "Ti", "Ti", "Ti", "Ti", "Ti", "Ti", "Ti", "Ti", "Ti", "Ti", "Ti", "Ti", "Ti", "Ti", "Ti", "Ti", "Ti"], "positions_A": [[-15.127, 4.02, 17.329], [-15.226, 6.297, 18.347], [-13.427, 4.947, 15.672], [-11.587, 4.781, 18.679], [-10.766, 6.904, 19.342], [-9.754, 5.604, 15.738], [-13.021, 7.072, 18.648], [-13.131, 9.56, 18.825], [-11.174, 8.735, 15.826], [-14.92, 10.475, 17.438], [-14.985, 12.561, 18.737], [-13.087, 11.818, 15.744], [-9.388, 7.58, 17.404], [-9.331, 9.757, 18.624], [-7.498, 8.101, 15.704], [-11.342, 10.718, 17.409], [-11.407, 12.861, 18.748], [-9.771, 12.056, 15.804], [-13.235, 13.821, 17.406], [-13.339, 15.948, 18.81], [-11.676, 14.997, 15.788], [-5.803, 7.213, 17.374], [-5.691, 9.261, 18.828], [-4.003, 8.214, 15.824], [-7.287, 10.973, 18.358], [-7.942, 13.196, 18.883], [-6.19, 11.079, 15.826], [-9.756, 14.13, 17.381], [-9.602, 16.129, 18.903], [-8.422, 15.385, 15.653], [-5.203, 13.403, 15.835], [-6.231, 14.755, 18.077], [-3.422, 15.079, 15.767], [-7.407, 16.896, 18.122], [-7.665, 19.168, 18.773], [-5.591, 17.842, 15.885], [-9.728, -3.686, 13.8], [-6.891, -3.252, 13.781], [-8.533, -1.083, 13.764], [-10.317, 1.262, 13.898], [-5.766, -0.573, 13.648], [-7.419, 1.544, 13.78], [-9.39, 4.029, 13.808], [-3.036, -0.081, 13.81], [-4.779, 2.103, 13.691], [-6.591, 4.277, 13.794], [-8.301, 6.678, 13.796], [-0.09, 0.096, 13.862], [-1.741, 2.369, 13.83], [-3.617, 4.68, 13.96], [-5.317, 7.03, 13.957], [-0.467, 5.0, 13.862], [-2.278, 7.372, 13.957], [-4.004, 9.875, 13.926], [-1.167, 10.098, 13.824], [-10.084, -2.015, 11.589], [-7.175, -1.679, 11.589], [-8.92, 0.672, 11.589], [-10.666, 3.023, 11.589], [-6.012, 1.008, 11.589], [-7.757, 3.359, 11.589], [-9.502, 5.71, 11.589], [-3.103, 1.344, 11.589], [-4.848, 3.695, 11.589], [-6.593, 6.046, 11.589], [-8.338, -4.366, 11.589], [-0.194, 1.679, 11.589], [-1.939, 4.03, 11.589], [-3.684, 6.382, 11.589], [-5.43, 8.733, 11.589], [-0.776, 6.718, 11.589], [-2.521, 9.069, 11.589], [-4.266, -1.344, 11.589], [-1.357, 11.756, 11.589], [-9.89, -3.695, 9.179], [-6.981, -3.359, 9.179], [-8.726, -1.008, 9.179], [-10.472, 1.344, 9.179], [-5.818, -0.672, 9.179], [-7.563, 1.679, 9.179], [-9.308, 4.03, 9.179], [-2.909, -0.336, 9.179], [-4.654, 2.015, 9.179], [-6.399, 4.366, 9.179], [-8.145, 6.718, 9.179], [0.0, 0.0, 9.179], [-1.745, 2.351, 9.179], [-3.49, 4.702, 9.179], [-5.236, 7.053, 9.179], [-0.582, 5.038, 9.179], [-2.327, 7.389, 9.179], [-4.072, 9.74, 9.179], [-1.164, 10.076, 9.179], [-10.084, -2.015, 7.027], [-7.175, -1.679, 7.027], [-8.92, 0.672, 7.027], [-10.666, 3.023, 7.027], [-6.012, 1.008, 7.027], [-7.757, 3.359, 7.027], [-9.502, 5.71, 7.027], [-3.103, 1.344, 7.027], [-4.848, 3.695, 7.027], [-6.593, 6.046, 7.027], [-8.338, -4.366, 7.027], [-0.194, 1.679, 7.027], [-1.939, 4.03, 7.027], [-3.684, 6.382, 7.027], [-5.43, 8.733, 7.027], [-0.776, 6.718, 7.027], [-2.521, 9.069, 7.027], [-4.266, -1.344, 7.027], [-1.357, 11.756, 7.027]]}}, {"contact_thickness": "5 planes", "contact_strains": [0.0001, 0.0001], "area_A2": 141.08, "weight": 0.5, "values": {"electron_barrier_eV": 1.66, "hole_barrier_eV": 0.082, "work_function_of_slab_underside_eV": 4.634, "vacuum_level_change_on_adding_sheet_eV": 0.604, "rigid_work_of_separation_J_per_m2": 4.443, "spacing_between_outer_planes_A": 1.968}, "largest_force_eV_per_A": 0.009, "structure_from_learned_potential": {"cell_A": [[0.0, 12.763, 0.0], [-11.053, -6.382, 0.0], [0.0, 0.0, 28.47]], "symbols": ["Pt", "Se", "Se", "Pt", "Se", "Se", "Pt", "Se", "Se", "Pt", "Se", "Se", "Pt", "Se", "Se", "Pt", "Se", "Se", "Pt", "Se", "Se", "Pt", "Se", "Se", "Pt", "Se", "Se", "Pt", "Se", "Se", "Pt", "Se", "Se", "Pt", "Se", "Se", "Ti", "Ti", "Ti", "Ti", "Ti", "Ti", "Ti", "Ti", "Ti", "Ti", "Ti", "Ti", "Ti", "Ti", "Ti", "Ti", "Ti", "Ti", "Ti", "Ti", "Ti", "Ti", "Ti", "Ti", "Ti", "Ti", "Ti", "Ti", "Ti", "Ti", "Ti", "Ti", "Ti", "Ti", "Ti", "Ti", "Ti", "Ti", "Ti", "Ti", "Ti", "Ti", "Ti", "Ti", "Ti", "Ti", "Ti", "Ti", "Ti", "Ti", "Ti", "Ti", "Ti", "Ti", "Ti", "Ti", "Ti", "Ti", "Ti", "Ti", "Ti", "Ti", "Ti", "Ti", "Ti", "Ti", "Ti", "Ti", "Ti", "Ti", "Ti", "Ti", "Ti", "Ti", "Ti", "Ti", "Ti", "Ti", "Ti", "Ti", "Ti", "Ti", "Ti", "Ti", "Ti", "Ti", "Ti", "Ti", "Ti", "Ti", "Ti", "Ti", "Ti", "Ti", "Ti"], "positions_A": [[-13.912, -1.852, 19.74], [-13.892, 0.203, 21.184], [-12.514, -0.57, 18.076], [-10.133, -1.15, 18.139], [-10.231, -1.018, 20.738], [-7.64, -1.18, 18.218], [-11.639, 0.926, 20.871], [-11.964, 3.247, 21.186], [-9.632, 1.983, 18.219], [-13.758, 4.303, 19.809], [-13.621, 6.505, 21.099], [-11.79, 4.872, 18.092], [-8.153, 0.776, 20.003], [-8.177, 2.954, 21.11], [-6.176, 2.252, 18.102], [-10.052, 4.005, 19.755], [-10.013, 6.015, 21.209], [-8.201, 5.083, 18.206], [-11.609, 7.745, 20.802], [-12.146, 10.017, 21.253], [-10.286, 7.911, 18.127], [-4.408, 1.189, 19.762], [-4.538, 3.291, 21.124], [-2.823, 2.52, 18.152], [-6.407, 4.19, 19.758], [-6.468, 6.329, 21.131], [-4.806, 5.446, 18.21], [-8.375, 7.19, 19.759], [-8.328, 8.996, 21.47], [-6.678, 8.271, 18.201], [-4.696, 7.558, 19.783], [-4.552, 9.634, 21.185], [-3.18, 8.709, 18.078], [-6.67, 10.62, 21.021], [-6.16, 12.934, 21.272], [-4.214, 11.989, 18.164], [-9.762, -3.477, 16.212], [-6.955, -3.161, 16.178], [-8.734, -0.952, 15.98], [-10.627, 1.124, 16.203], [-5.889, -0.623, 16.278], [-7.725, 1.668, 16.288], [-9.433, 3.96, 16.32], [-2.749, -0.379, 16.2], [-4.55, 1.969, 16.236], [-6.397, 4.335, 16.355], [-8.134, 6.859, 16.39], [0.058, 0.001, 16.242], [-1.489, 2.235, 16.156], [-3.364, 4.561, 16.346], [-5.214, 7.115, 16.325], [-0.544, 4.883, 15.987], [-2.326, 7.308, 16.19], [-4.133, 9.902, 16.162], [-1.297, 9.907, 16.141], [-10.084, -2.015, 13.924], [-7.175, -1.679, 13.924], [-8.92, 0.672, 13.924], [-10.666, 3.023, 13.924], [-6.012, 1.008, 13.924], [-7.757, 3.359, 13.924], [-9.502, 5.71, 13.924], [-3.103, 1.344, 13.924], [-4.848, 3.695, 13.924], [-6.593, 6.046, 13.924], [-8.338, -4.366, 13.924], [-0.194, 1.679, 13.924], [-1.939, 4.03, 13.924], [-3.684, 6.382, 13.924], [-5.43, 8.733, 13.924], [-0.776, 6.718, 13.924], [-2.521, 9.069, 13.924], [-4.266, -1.344, 13.924], [-1.357, 11.756, 13.924], [-9.89, -3.695, 11.573], [-6.981, -3.359, 11.573], [-8.726, -1.008, 11.573], [-10.472, 1.344, 11.573], [-5.818, -0.672, 11.573], [-7.563, 1.679, 11.573], [-9.308, 4.03, 11.573], [-2.909, -0.336, 11.573], [-4.654, 2.015, 11.573], [-6.399, 4.366, 11.573], [-8.145, 6.718, 11.573], [0.0, 0.0, 11.573], [-1.745, 2.351, 11.573], [-3.49, 4.702, 11.573], [-5.236, 7.053, 11.573], [-0.582, 5.038, 11.573], [-2.327, 7.389, 11.573], [-4.072, 9.74, 11.573], [-1.164, 10.076, 11.573], [-10.084, -2.015, 9.18], [-7.175, -1.679, 9.18], [-8.92, 0.672, 9.18], [-10.666, 3.023, 9.18], [-6.012, 1.008, 9.18], [-7.757, 3.359, 9.18], [-9.502, 5.71, 9.18], [-3.103, 1.344, 9.18], [-4.848, 3.695, 9.18], [-6.593, 6.046, 9.18], [-8.338, -4.366, 9.18], [-0.194, 1.679, 9.18], [-1.939, 4.03, 9.18], [-3.684, 6.382, 9.18], [-5.43, 8.733, 9.18], [-0.776, 6.718, 9.18], [-2.521, 9.069, 9.18], [-4.266, -1.344, 9.18], [-1.357, 11.756, 9.18], [-9.89, -3.695, 7.0], [-6.981, -3.359, 7.0], [-8.726, -1.008, 7.0], [-10.472, 1.344, 7.0], [-5.818, -0.672, 7.0], [-7.563, 1.679, 7.0], [-9.308, 4.03, 7.0], [-2.909, -0.336, 7.0], [-4.654, 2.015, 7.0], [-6.399, 4.366, 7.0], [-8.145, 6.718, 7.0], [0.0, 0.0, 7.0], [-1.745, 2.351, 7.0], [-3.49, 4.702, 7.0], [-5.236, 7.053, 7.0], [-0.582, 5.038, 7.0], [-2.327, 7.389, 7.0], [-4.072, 9.74, 7.0], [-1.164, 10.076, 7.0]]}, "structure_after_dft": {"cell_A": [[0.0, 12.763, 0.0], [-11.053, -6.382, 0.0], [0.0, 0.0, 28.47]], "symbols": ["Pt", "Se", "Se", "Pt", "Se", "Se", "Pt", "Se", "Se", "Pt", "Se", "Se", "Pt", "Se", "Se", "Pt", "Se", "Se", "Pt", "Se", "Se", "Pt", "Se", "Se", "Pt", "Se", "Se", "Pt", "Se", "Se", "Pt", "Se", "Se", "Pt", "Se", "Se", "Ti", "Ti", "Ti", "Ti", "Ti", "Ti", "Ti", "Ti", "Ti", "Ti", "Ti", "Ti", "Ti", "Ti", "Ti", "Ti", "Ti", "Ti", "Ti", "Ti", "Ti", "Ti", "Ti", "Ti", "Ti", "Ti", "Ti", "Ti", "Ti", "Ti", "Ti", "Ti", "Ti", "Ti", "Ti", "Ti", "Ti", "Ti", "Ti", "Ti", "Ti", "Ti", "Ti", "Ti", "Ti", "Ti", "Ti", "Ti", "Ti", "Ti", "Ti", "Ti", "Ti", "Ti", "Ti", "Ti", "Ti", "Ti", "Ti", "Ti", "Ti", "Ti", "Ti", "Ti", "Ti", "Ti", "Ti", "Ti", "Ti", "Ti", "Ti", "Ti", "Ti", "Ti", "Ti", "Ti", "Ti", "Ti", "Ti", "Ti", "Ti", "Ti", "Ti", "Ti", "Ti", "Ti", "Ti", "Ti", "Ti", "Ti", "Ti", "Ti", "Ti", "Ti", "Ti"], "positions_A": [[-13.866, -1.78, 19.727], [-13.903, 0.279, 21.115], [-12.517, -0.483, 18.05], [-10.141, -1.07, 18.123], [-10.341, -0.971, 20.71], [-7.657, -1.042, 18.228], [-11.664, 1.078, 20.744], [-12.096, 3.375, 21.117], [-9.7, 2.094, 18.182], [-13.755, 4.473, 19.611], [-13.501, 6.658, 20.916], [-11.788, 4.996, 18.042], [-8.035, 0.998, 19.749], [-8.185, 3.054, 21.057], [-6.199, 2.397, 18.102], [-10.107, 4.072, 19.725], [-10.039, 5.995, 21.258], [-8.252, 5.202, 18.236], [-11.379, 7.816, 20.517], [-12.052, 10.038, 21.144], [-10.41, 7.987, 18.05], [-4.418, 1.337, 19.735], [-4.551, 3.438, 21.11], [-2.854, 2.631, 18.119], [-6.43, 4.325, 19.743], [-6.486, 6.427, 21.11], [-4.792, 5.548, 18.218], [-8.462, 7.351, 19.931], [-8.187, 9.074, 21.668], [-6.744, 8.338, 18.234], [-4.703, 7.673, 19.729], [-4.501, 9.799, 21.08], [-3.095, 8.775, 18.099], [-6.654, 10.71, 21.04], [-6.194, 13.063, 21.196], [-4.358, 12.14, 18.137], [-9.823, -3.478, 16.128], [-6.986, -3.18, 16.139], [-8.765, -0.98, 15.97], [-10.639, 1.15, 16.146], [-5.905, -0.66, 16.156], [-7.696, 1.676, 16.267], [-9.392, 3.983, 16.273], [-2.796, -0.406, 16.158], [-4.579, 1.981, 16.235], [-6.433, 4.387, 16.328], [-8.166, 6.872, 16.331], [0.047, 0.031, 16.136], [-1.518, 2.269, 16.13], [-3.408, 4.615, 16.281], [-5.278, 7.132, 16.283], [-0.557, 4.924, 15.978], [-2.359, 7.359, 16.136], [-4.138, 9.868, 16.127], [-1.275, 9.95, 16.097], [-10.084, -2.015, 13.912], [-7.175, -1.679, 13.912], [-8.92, 0.672, 13.912], [-10.666, 3.023, 13.912], [-6.012, 1.008, 13.912], [-7.757, 3.359, 13.912], [-9.502, 5.71, 13.912], [-3.103, 1.344, 13.912], [-4.848, 3.695, 13.912], [-6.593, 6.046, 13.912], [-8.338, -4.366, 13.912], [-0.194, 1.679, 13.912], [-1.939, 4.03, 13.912], [-3.684, 6.382, 13.912], [-5.43, 8.733, 13.912], [-0.776, 6.718, 13.912], [-2.521, 9.069, 13.912], [-4.266, -1.344, 13.912], [-1.357, 11.756, 13.912], [-9.89, -3.695, 11.6], [-6.981, -3.359, 11.6], [-8.726, -1.008, 11.6], [-10.472, 1.344, 11.6], [-5.818, -0.672, 11.6], [-7.563, 1.679, 11.6], [-9.308, 4.03, 11.6], [-2.909, -0.336, 11.6], [-4.654, 2.015, 11.6], [-6.399, 4.366, 11.6], [-8.145, 6.718, 11.6], [0.0, 0.0, 11.6], [-1.745, 2.351, 11.6], [-3.49, 4.702, 11.6], [-5.236, 7.053, 11.6], [-0.582, 5.038, 11.6], [-2.327, 7.389, 11.6], [-4.072, 9.74, 11.6], [-1.164, 10.076, 11.6], [-10.084, -2.015, 9.22], [-7.175, -1.679, 9.22], [-8.92, 0.672, 9.22], [-10.666, 3.023, 9.22], [-6.012, 1.008, 9.22], [-7.757, 3.359, 9.22], [-9.502, 5.71, 9.22], [-3.103, 1.344, 9.22], [-4.848, 3.695, 9.22], [-6.593, 6.046, 9.22], [-8.338, -4.366, 9.22], [-0.194, 1.679, 9.22], [-1.939, 4.03, 9.22], [-3.684, 6.382, 9.22], [-5.43, 8.733, 9.22], [-0.776, 6.718, 9.22], [-2.521, 9.069, 9.22], [-4.266, -1.344, 9.22], [-1.357, 11.756, 9.22], [-9.89, -3.695, 7.066], [-6.981, -3.359, 7.066], [-8.726, -1.008, 7.066], [-10.472, 1.344, 7.066], [-5.818, -0.672, 7.066], [-7.563, 1.679, 7.066], [-9.308, 4.03, 7.066], [-2.909, -0.336, 7.066], [-4.654, 2.015, 7.066], [-6.399, 4.366, 7.066], [-8.145, 6.718, 7.066], [0.0, 0.0, 7.066], [-1.745, 2.351, 7.066], [-3.49, 4.702, 7.066], [-5.236, 7.053, 7.066], [-0.582, 5.038, 7.066], [-2.327, 7.389, 7.066], [-4.072, 9.74, 7.066], [-1.164, 10.076, 7.066]]}}], "notes_on_the_results": {"notes": ["in the slab's own method the sheet's valence edge lies at −0.09 eV from the Fermi level, so with 0.1 eV of smearing holes enter that band and hold the Fermi level there; the hole barrier uses HSE06's edge with its spin–orbit shift, which lies at +0.08 eV from that one", "a bond in the sheet has changed by over 10%, so the barriers only say where the free sheet's edges would lie"]}, "run_times": ["starting structure from the learned potential PET-MAD, 2 runs (112 to 131 atoms): 87 to 95 s each on 16 vCPUs (Intel Xeon).", "r²SCAN+rVV10 relaxation in our DFT code, 2 runs (112 to 131 atoms): 1,396 to 2,996 s each on 60 vCPUs (AMD EPYC, Intel Xeon).", "r²SCAN+rVV10 single point in our DFT code, 2 runs (112 to 131 atoms): 415 to 436 s each on 60 vCPUs (AMD EPYC).", "r²SCAN+rVV10 single points on the whole and its two parts in our DFT code, 2 runs (112 to 131 atoms): 237 to 434 s each on 60 vCPUs (AMD EPYC, Intel Xeon)."]}